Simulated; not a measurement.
{"step": "CH* → C* + H*", "face": "IrAl(110)", "about": "Part of a network of reactions for the thermal atomic layer deposition of IrAl on itself. The slab was cut from the crystal at rev-vdW-DF2's lattice (a = 3.006 Å), and is 6.5 Å thick, with its lowest 50% of atoms held and Al and Ir outermost. In rev-vdW-DF2 it had the lowest surface energy, by only 1 to 3%, of 8 endings of 5 low-index faces that aren't polar, each in its smallest cell, at chemical potentials midway between those of the film's equilibria with its two neighbouring solids. In rev-vdW-DF2's tests of this slab with Cl, CO and an adatom, a finer k-mesh than the energies' moved an energy of adsorption by up to 0.04 eV (2.2%), a wider cell (where the site was the same) by 0.02 eV (1.0%), and more held layers by 0.08 eV (4.1%), where the percentages are of those energies' mean size.", "method": "Plane-wave PAW DFT in our DFT code. rev-vdW-DF2 made the structures and vibrations, from starts that learned potentials proposed, and r²SCAN+rVV10, optB88-vdW and RPBE are single points on those structures. optB88-vdW is close kin to rev-vdW-DF2, so their agreement shows little, and RPBE has no dispersion, so it binds large fragments too weakly. A star marks what is adsorbed. Each fragment is alone in its cell on a clean face, where a film that grows is crowded and rough. Energies are electronic, with no zero-point energy unless they say so. The slab is Al32Ir32, with its lowest 32 atoms held, in a cell of 1.02 nm² by 22.5 Å, with a dipole correction. Its k-mesh is 2×2 shifted for structures and 3×3 for energies, which are extrapolated from a Gaussian smearing of 0.2 eV. Each energy had a search for lower electronic states. rev-vdW-DF2's also tested for a magnet, and the other methods have spin only where it found one. Wavenumbers are with the slab held still, so by the reduced mass the stretch of a bond to one of its atoms is too low, by up to about half where that atom is much the lighter. Reactants and products are each at their lowest found, and apart, from runs that aren't among those timed here. Atoms count as bonded within 1.22 times the sum of their covalent radii plus 0.1 Å, and hollows of different stacking aren't told apart.", "search": "The learned potential PET-MAD began 18 scans and 40 guesses with the bonds half made, and refined the lowest, which it also tried at 24 other places. Another learned potential climbed from 32 copies of the lowest tops. DFT tried 1 of the lowest paths, and a lower one may exist. Moves between sites and conformers are taken to be faster than the step. One calculator jumped between all these structures, which is the likely cause of any warning on its trajectory's energy.", "known_errors": ["Against 15 barriers of small molecules on Ru, Rh, Ir and NiAl, derived from measurements (three are those of functionals that match molecular beams, one of them RPBE), the mean absolute error was 0.41 eV (46% of the mean size) in rev-vdW-DF2, 0.50 (55%) in r²SCAN+rVV10, 0.35 (39%) in optB88-vdW and 0.16 (18%) in RPBE. On average rev-vdW-DF2 put the 7 from the gas 0.56 eV (77%) too low, the 5 splittings on the surface 0.29 eV (31%) too low and the 3 recombinations 0.28 eV (22%) too high. In rev-vdW-DF2, 29 differences between them of over 0.2 eV (0.87 on average) were 58% off, and 86% had the right sign. So rev-vdW-DF2 missed our pass mark (0.2 eV and 25%, with differences under 50% off and 85% right in sign). RPBE met it. Trends between faces are barely tested. No measured case had a halogen, a precursor or a large ligand, or was on Mo or a silicide.", "A random 162 steps were searched again on PET-MAD alone, about three times as hard and from another seed. In rev-vdW-DF2 its top was over 0.1 eV lower (about 14% of a typical barrier) in 24, and that much higher in 11. Only 10 of the lower ones were converged saddles that lead to the products, and those were at most 0.5 eV lower.", "As a test of the program alone, VASP made r²SCAN+rVV10 single points on the same structures for 1099 steps of smaller fragments without spin. Its barriers differed from our DFT code's by a mean 0.004 eV (0.6% of their mean size), and by at most 0.03."], "outcome": "The top is a saddle that was converged on DFT's forces, with a negative curvature along its mode. DFT relaxations from its two sides gave the structures before and after it. Those could stop at 0.05 eV/Å, so either may be a shelf and no true minimum.", "top_above_the_reactants_eV": {"rev-vdW-DF2": 1.32, "r²SCAN+rVV10": 1.48, "optB88-vdW": 1.23, "RPBE": 1.56, "range": "0.33 eV, 24% of their mean size (0.25 eV without RPBE)"}, "reaction_energy_eV": {"rev-vdW-DF2": 0.35, "r²SCAN+rVV10": 0.32, "optB88-vdW": 0.33, "RPBE": 0.6, "range": "0.28 eV, 70% of their mean size (0.03 eV without RPBE)", "signs": "agree"}, "rates": {"about": "By transition-state theory, at kT/h over the highest in free energy of the top and the two sides, with no tunnelling, diffusion or count of equivalent paths. Where two fragments meet, a constant is per site, and is to be multiplied by both coverages. The adsorbate's atoms vibrate harmonically on a rigid slab, with imaginary modes and those under 50 cm⁻¹ raised to that, which understates the entropy of what is loosely bound.", "°C": [200, 300, 400], "forward": {"rev-vdW-DF2_zero_point_change_to_the_top_eV": -0.12, "rev-vdW-DF2_prefactor_over_the_top_at_300_°C_per_s": "4.2e+12", "log10_rate_constant_per_s": {"rev-vdW-DF2": [-0.3, 2.0, 3.6], "r²SCAN+rVV10": [-1.9, 0.6, 2.5], "optB88-vdW": [0.7, 2.8, 4.3], "RPBE": [-2.8, 0.0, 1.9], "range": [3.5, 2.8, 2.4], "range_without_RPBE": [2.6, 2.2, 1.8]}}, "backward": {"rev-vdW-DF2_zero_point_change_to_the_top_eV": -0.03, "rev-vdW-DF2_prefactor_over_the_top_at_300_°C_per_s": "3.3e+12", "log10_rate_constant_per_s": {"rev-vdW-DF2": [2.5, 4.2, 5.5], "r²SCAN+rVV10": [0.4, 2.5, 4.0], "optB88-vdW": [3.1, 4.8, 5.9], "RPBE": [2.6, 4.4, 5.6], "range": [2.7, 2.3, 1.9], "range_without_RPBE": [2.7, 2.3, 1.9]}}}, "in_rev-vdW-DF2": {"apart": {"CH*": "C to 2 Ir", "C*": "C to 2 Al and 2 Ir", "H*": "H to 1 Ir"}, "along_the_path": {"before": {"eV_against_the_top_on_the_structures_mesh": -1.19, "parting_C1–H2_Å": 1.1, "bonded": "C to 2 Ir"}, "top": {"eV_against_the_top_on_the_structures_mesh": 0.0, "parting_C1–H2_Å": 1.58, "bonded": "C to 1 Al and 2 Ir; H to 1 Ir"}, "after": {"eV_against_the_top_on_the_structures_mesh": -0.29, "parting_C1–H2_Å": 2.54, "bonded": "C to 1 Al and 2 Ir; H to 1 Ir"}}, "at_the_top": {"bonds_to_the_slab_Å": {"C1–Ir(s)": [1.91, 2.06], "C1–Al(s)": [1.95], "H2–Ir(s)": [1.68]}, "bader_charge_e": -0.94, "bader_charges_e": {"C1": -0.93, "H2": -0.01}, "work_function_eV": {"clean": 5.22, "with_it": 4.93}, "d_band_centre_of_the_bonded_atoms_when_clean_eV": -1.69, "largest_move_of_a_slab_atom_Å": 1.04, "wavenumbers_cm-1": "811i 369 391 464 754 1816", "structure_Å": "C1 0.00 0.00 0.87; H2 -0.26 -1.43 1.50; Al(s) -1.63 1.07 0.80; Ir(s) 1.51 0.58 -0.16; Ir(s) -0.12 -1.80 -0.13"}}, "notes_on_the_results": {"doubts": ["The top moves an atom of the slab by 1.04 Å, so it doesn't simply lie on the face as that was cut."]}, "run_times": ["a search for a fragment's poses with the learned potential PET-MAD (66 atoms): 84 s on 16 vCPUs (AMD EPYC).", "a search for a step's saddles with the learned potential PET-MAD (66 atoms): 457 s on 16 vCPUs (AMD EPYC).", "rev-vdW-DF2 search for a saddle and its ends in our DFT code, with the learned potential PET-MAD choosing the steps (66 atoms): 621 s on 16 vCPUs (Intel Xeon).", "rev-vdW-DF2 relaxation of a slab in our DFT code (64 atoms): 18 s on 16 vCPUs (AMD EPYC).", "rev-vdW-DF2 single point on a slab in our DFT code, with a search for lower electronic states, 3 runs (64 to 66 atoms): 18 to 173 s each on 16 vCPUs (AMD EPYC).", "r²SCAN+rVV10 single point on a slab in our DFT code, with a search for lower electronic states, 2 runs (64 to 66 atoms): 67 to 89 s each on 16 vCPUs (AMD EPYC).", "optB88-vdW single point on a slab in our DFT code, with a search for lower electronic states, 2 runs (64 to 66 atoms): 24 to 33 s each on 16 vCPUs (AMD EPYC).", "RPBE single point on a slab in our DFT code, with a search for lower electronic states, 2 runs (64 to 66 atoms): 18 to 65 s each on 16 vCPUs (AMD EPYC, Intel Xeon).", "searches for saddles and their ends with a learned potential, and not DFT (66 atoms): 14 s on one shared H100.", "rev-vdW-DF2 force constants of an adsorbate by finite differences in our DFT code (66 atoms): 106 s on 16 vCPUs (AMD EPYC)."]}